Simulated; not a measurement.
{"formula": "Na3La2PuSe6", "space_group": "C2/m", "property": "refractive index and optical absorption", "method": {"name": "r²SCAN+rVV10 by independent particles, moved to HSE06's gap, without excitons, local fields, phonons or spin–orbit coupling", "program": "dft", "known_error": "We have no test on magnets, and in our tests on 54 other crystals with direct gaps over 1.2 eV, it missed the refractive index measured below the gap by 3% on average."}, "notes": ["Spin–orbit coupling, which is left out, splits a partly filled f shell, and may change the gap and this spectrum markedly.", "The onsets share the error of HSE06's gap. We have no test on such magnets, and in our tests on four magnetic dioxides of actinides HSE06 missed the measured gap by 0.3 eV on average.", "Coordinates of k are in the reciprocal axes of the conventional cell.", "The remaining notes are on the crystal's structure and ground state.", "A partly filled 5f shell has several states in r²SCAN, and a calculation can end in one that is up to 0.1 eV per atom above the lowest, with another gap and another ranking of the magnetic orders.", "r²SCAN puts the filled 5f levels of plutonium too high and the empty ones too low, so the real gap may be much wider than r²SCAN's.", "With spin–orbit coupling a gap in r²SCAN+rVV10 is usually too narrow, so it needn't be nearer the real one than the gap without.", "r²SCAN+rVV10 can choose the wrong magnetic order, or give one to a crystal that really has none."], "caution": "Some of these results are doubtful; see the notes after them.", "structure": {"cell": {"a": 7.48, "b": 12.915, "c": 7.266, "beta": 110.01}, "sites": [["Na", "2a", 0, 0, 0], ["Na", "4g", 0, 0.3332, 0], ["La", "4h", 0, 0.1666, 0.5], ["Pu", "2d", 0, 0.5, 0.5], ["Se", "4i", 0.2529, 0, 0.7397], ["Se", "8j", 0.2437, 0.3367, 0.7408]], "relaxed_in": "r²SCAN+rVV10", "starting_structure": "a calculated one from the Alexandria database"}, "values": {"refractive_index_at_long_wavelengths": 2.22, "electronic_permittivity": 4.94, "refractive_index_at_589_nm": 2.32, "refractive_index_at_589_nm_by_polarisation": {"nearly perpendicular to the ab plane": 2.2, "along b": 2.37, "at 3° from a": 2.38}, "birefringence_at_long_wavelengths": 0.14, "birefringence_at_589_nm": 0.171, "abbe_number": null, "onset_of_direct_absorption_at_1_per_μm_eV": 2.96, "onset_above_band_gap_eV": 0.63, "onset_of_direct_absorption_at_10_per_μm_eV": 3.98, "direct_absorption_at_589_nm_per_μm": 0, "efficiency_of_an_ideal_solar_cell_0.5_μm_thick_by_direct_absorption_percent": 3.5}, "ground_state": {"method": "r²SCAN+rVV10", "program": "dft", "energy_above_hull_meV_per_atom": 1, "magnetic_order": "ferromagnetic", "kind_of_order_is_decided_in_this_method": false}, "notes_on_the_results": {"notes": ["Every transition is moved up by 1.74 eV, which makes the least direct gap 2.72 eV, as in HSE06. The band gap in HSE06 is 2.33 eV, and without phonons nothing is absorbed between the two.", "The transition across r²SCAN+rVV10's least direct gap, at a point near k = (0, 0.73, 0), is forbidden or nearly so: its Kane energy 2|p|²/m is under 0.01 eV. The first transition at that point whose mean Kane energy is 1 eV or more lies 2.23 eV higher.", "Some polarisation reaches 1 per μm at 2.88 eV, and at 3.01 eV all of them do, a spread of 0.13 eV. The first polarisation lies nearly perpendicular to the bc plane and the last at 19° from c, 66° apart. In between, the strongest absorption falls back to 1.3 per μm, at 2.94 eV.", "Up to 10 eV, the mean ε₂, smoothed by 0.1 eV, has peaks of 6.7 at 5.4 eV, 6.3 at 6.1 eV and 8.8 at 8.4 eV.", "The mean index rises by 0.0807 from 656 to 486 nm, for an Abbe number of 16.3, which doesn't count, since the crystal absorbs at or near those wavelengths.", "Sunlight (AM1.5G) offers 8.5 mA/cm² above the band gap of 2.33 eV, of which a film 500 nm thick on a mirror, with no reflection at its front, absorbs 1.9 by direct transitions. With only the radiative loss of a perfect absorber with that gap, a film's efficiency would be 3.5%. With so indirect a gap a real film also absorbs with a phonon's help, as silicon does, and could be far more efficient. That is as uncertain as the absorption near the edge.", "The shift exceeds the gap that it corrects, so the strength of the absorption near the edge is uncertain. Where that absorption is strong, the index is uncertain too, even at long wavelengths. In a magnet one shift for all transitions is crude, and those within an ion's own shell, which colour many such crystals, are missing. With Pu, spin–orbit coupling could lower the edge by anything from almost nothing to about 1.2 eV, and no value from this spectrum is corrected for that. If p, d or f levels of Pu form a band edge, spin–orbit coupling mixes them, which can brighten a weak or forbidden transition, though not one that parity forbids, and can shrink the spread between polarisations. r²SCAN+rVV10 misplaces the f levels of La and Pu, so the transitions from or to them are unreliable.", "The remaining notes are on the crystal's structure and ground state.", "The ground state's moments on plutonium are the spins alone, without the orbital moments that spin–orbit coupling brings. The real moments on plutonium, and their order, may be quite different, or they may vanish.", "The magnetic order is undecided, since the lowest states are too close to rank with confidence. The spins lie 7.3 Å or more apart and hardly couple, so they would be paramagnetic at all but the lowest temperatures."]}, "run_times": {"this_property": ["HSE06 single point with band energies, 2 runs (12 atoms, 3×3×3 k-mesh, bands at 9 k-points, spin-polarised): 9.7 to 12 min each on 16 vCPUs (Intel Xeon).", "PBEsol+U single point, 2 runs (12 atoms, 8 k-points, spin-polarised): 14 to 36 s each on 4 vCPUs (Intel Xeon).", "PBEsol+U search for the lowest filling of the orbitals (12 atoms, 8 k-points, spin-polarised, light settings): 82 s on 4 vCPUs (Intel Xeon).", "r²SCAN+rVV10 single point with independent-particle optics, 2 runs (12 atoms, 180 k-points, spin-polarised): 2.8 min (1 k-point for the optics, 55 empty bands) and 27 min (96 empty bands, k·p interpolation between the k-points) on 16 vCPUs (Intel Xeon).", "Together these used 14 vCPU-hours."]}}